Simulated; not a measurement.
{"material": "amorphous SiO₂/largely crystalline HfO₂ with an oxide layer of 75% Ge and 25% Th", "family": "dipole layers between amorphous silica and largely crystalline hafnia", "design": {"dopant": "Ge", "codopant": "Th", "share": 25}, "added_cations_1e14_per_cm2": {"Ge": 5.44, "Th": 1.81}, "method": "Learned potentials made this structure. NEP89 quenched the two films, and PET-MAD relaxed them, and then, with every mass set to 25 u, melted the middle of the stack at 5000 K, held it at 3200 K for 4.5 ps, cooled it to 1400 K in 9 ps and then to 100 K, and relaxed it. r²SCAN at 500 eV (PAW, Γ point, dipole correction) then relaxed it for up to 12 steps, towards 0.12 eV/Å. Atoms tagged 0 stayed where the potentials put them, and those tagged 2 moved as one body. The undoped stacks' and crystalline oxides' values were calculated beforehand in the DFT code, with the same PAW files. A threshold shift is the vacuum step of a blank, which is the same stack with a layer of HfO₂, less this stack's.", "check_against_measurements": "This method missed its check: for six elements, differences between mean shifts were 0.32 V off, where 0.25 was allowed and predicting no change gives 0.44. That supports a large change's direction, and not its size. The other quantities are unchecked. No measured shift was compared for Ge. No measured shift was compared for Th.", "limits": "There is no silicon channel, gate metal or fixed charge, and the layer was put at the interface by hand. The potentials have no explicit long-range electrostatics. PET-MAD's energies favour large dipoles more than r²SCAN's do, so it probably exaggerates differences between layers. The slab's free faces can set its gap. The melt's height is fixed by an assumed volume for each oxide, which the added thickness mostly repeats.", "note": "This is one small glass. Its step scatters from glass to glass by 0.6 to 1.2 V, depending on the layer, so only the mean of many is a prediction. A state's shares are as the DFT code divides it among the atoms, and another division would give other shares.", "zero_of_the_shifts": "The blank only adds HfO₂ to HfO₂, which should shift nothing, yet its vacuum step lies 0.26 ± 0.05 V from that of the stack with no layer, for an unknown cause. So the zero of these shifts is unsure by about that much, and those from the blank were mostly more negative than the measured ones. This layer's mean shift is negative from the blank and positive from the stack with no layer, so the calculation doesn't show which way it moves a threshold.", "threshold_shift_of_all_cells_V": {"mean": -0.106, "standard_error": 0.07, "cells": 124, "mean_from_the_stack_with_no_layer": 0.166}, "r2SCAN": {"vacuum_step_hafnia_less_silica_eV": -1.492, "slab_gap_eV": 4.441, "highest_filled_state_shares": {"O": 0.95, "Si": 0.0, "Hf": 0.05, "Ge": 0.0, "Th": 0.0}, "lowest_empty_state_shares": {"O": 0.51, "Si": 0.01, "Hf": 0.28, "Ge": 0.13, "Th": 0.07}, "threshold_shift_V": -0.204, "largest_force_left_eV_per_angstrom": 0.102, "dopants": {"Ge": {"effective_coordination_number": 4.39, "oxygen_bond_angstrom": 1.791, "share_of_its_oxygens_on_Si": 0.12, "share_of_its_oxygens_on_Hf": 0.85}, "Th": {"effective_coordination_number": 5.64, "oxygen_bond_angstrom": 2.329, "share_of_its_oxygens_on_Si": 0.17, "share_of_its_oxygens_on_Hf": 0.83}}, "Si_O_Si_bridges": 45, "oxygens_on_one_Si": 6, "O_O_bonds": 0}, "structure_from_the_learned_potentials": {"cell_angstrom": [10.5, 10.5, 29.0], "elements": "O O O O O Si Si O O O O O O O Si O O Si O O O Si Si Si Si O O Si O O O Si O Si O O O O O O O Si O O O Si O Si O O Si Si O O Si O Si O O Si Si O O O Si O Si O O Si O Si O O O O Hf Hf O Hf Hf O O O O O O O O Hf O O Hf Hf O Hf O Hf Hf O O O Hf O Hf Hf O Hf O Hf O O O O Hf O Hf Hf O Hf O Hf O Hf O O O O O O O O O O O O O O O Hf Hf Hf O O O O O Ge O O O O Ge Th Th O O O O O O Ge Ge O Ge Ge O O", "tags": "000100001100000111100001011101001111100100100110101111101101001110011110211212212211111222212122211111211222112122121222111211122212112221212112111111111111111111111111", "positions_angstrom": [[8.595, 2.858, 5.022], [7.49, 2.323, 7.332], [4.572, 2.184, 7.617], [3.399, 9.358, 13.021], [8.938, 7.068, 8.274], [7.246, 3.088, 5.923], [4.482, 1.883, 6.027], [7.182, 4.684, 6.206], [7.591, 3.062, 11.508], [5.066, 10.367, 9.119], [0.291, 10.341, 7.687], [3.583, 8.041, 5.57], [9.866, 8.601, 5.98], [5.073, 6.066, 6.134], [10.054, 2.414, 5.624], [9.914, 4.588, 11.373], [1.867, 5.544, 11.86], [4.667, 1.476, 9.033], [3.662, 3.678, 11.994], [5.875, 2.416, 5.343], [7.478, 7.368, 6.172], [3.532, 6.531, 6.174], [8.811, 2.454, 8.254], [2.45, 9.976, 11.908], [6.568, 6.095, 6.709], [8.723, 3.72, 9.211], [3.23, 2.301, 14.185], [3.741, 2.21, 12.61], [2.935, 6.519, 7.695], [3.426, 5.0, 9.782], [10.207, 0.818, 5.286], [3.209, 9.513, 6.158], [4.411, 6.273, 11.942], [10.173, 8.798, 11.441], [2.282, 0.169, 15.288], [5.733, 3.95, 15.17], [8.994, 1.143, 9.183], [2.65, 5.409, 5.36], [6.499, 6.269, 8.33], [5.625, 2.278, 10.038], [4.184, 0.282, 5.782], [2.167, 3.931, 5.902], [0.957, 5.662, 9.414], [8.343, 9.506, 7.799], [10.048, 2.59, 7.234], [7.654, 6.835, 9.338], [5.328, 1.802, 12.567], [9.527, 10.202, 8.696], [7.782, 5.7, 10.499], [0.786, 3.398, 5.198], [3.375, 5.15, 11.407], [1.934, 1.728, 15.123], [10.048, 9.352, 9.934], [2.831, 9.297, 10.456], [0.514, 5.745, 10.992], [2.064, 4.099, 7.536], [3.442, 10.022, 9.161], [0.881, 9.611, 12.156], [1.741, 9.798, 5.562], [8.46, 4.229, 10.716], [8.673, 8.107, 7.004], [3.147, 9.31, 7.76], [10.43, 7.205, 11.359], [6.066, 8.653, 12.399], [7.265, 9.198, 11.452], [3.262, 2.797, 5.497], [2.335, 5.307, 8.607], [7.286, 8.234, 10.113], [7.055, 0.324, 11.262], [6.469, 1.847, 11.375], [8.736, 9.052, 12.156], [0.245, 10.005, 6.096], [3.996, 2.648, 23.911], [7.672, 9.958, 19.842], [7.886, 6.202, 20.076], [1.554, 2.648, 23.972], [8.838, 1.08, 19.824], [2.703, 4.397, 23.546], [9.204, 7.897, 21.957], [0.874, 9.596, 18.742], [0.115, 6.146, 22.447], [9.244, 9.652, 23.908], [4.935, 9.544, 20.04], [2.113, 0.64, 18.314], [5.303, 0.56, 15.492], [5.158, 6.008, 20.35], [0.457, 2.118, 14.628], [9.244, 2.652, 23.91], [6.802, 2.649, 23.965], [2.702, 0.897, 23.545], [6.483, 0.9, 22.146], [4.355, 6.894, 18.256], [7.949, 4.399, 23.539], [3.648, 4.3, 19.885], [1.554, 9.646, 23.97], [0.117, 2.649, 22.441], [9.206, 0.905, 21.954], [1.115, 2.45, 18.372], [3.6, 0.743, 19.798], [10.204, 9.609, 20.363], [5.937, 6.226, 16.52], [0.076, 5.863, 17.748], [2.703, 7.896, 23.547], [2.626, 2.536, 19.968], [3.993, 9.728, 14.884], [5.365, 6.15, 22.437], [6.479, 4.4, 22.148], [7.95, 7.898, 23.539], [9.613, 8.422, 18.187], [7.247, 5.272, 15.142], [3.956, 0.9, 21.96], [10.218, 3.219, 17.147], [6.803, 6.15, 23.963], [3.996, 9.652, 23.917], [8.556, 8.155, 19.89], [3.954, 7.903, 21.96], [3.575, 7.875, 19.882], [7.952, 0.9, 23.537], [1.231, 0.898, 22.156], [0.118, 9.647, 22.441], [1.807, 7.712, 18.557], [9.01, 4.513, 19.848], [7.827, 2.847, 20.355], [5.365, 2.649, 22.438], [10.45, 6.025, 20.293], [10.363, 2.838, 20.087], [10.164, 0.808, 18.383], [1.229, 4.4, 22.16], [1.556, 6.147, 23.978], [3.999, 6.15, 23.914], [2.405, 9.554, 20.158], [6.804, 9.65, 23.965], [2.039, 4.465, 18.571], [4.683, 1.142, 18.142], [9.2, 4.405, 21.955], [3.952, 4.403, 21.957], [9.244, 6.148, 23.919], [5.063, 4.018, 18.314], [1.231, 7.893, 22.158], [0.87, 6.397, 16.03], [5.365, 9.65, 22.442], [6.275, 6.058, 18.648], [7.267, 1.587, 18.272], [6.481, 7.9, 22.148], [7.843, 9.429, 16.254], [0.47, 4.908, 14.868], [2.592, 6.094, 20.337], [10.107, 3.486, 15.424], [2.307, 2.55, 16.494], [8.602, 6.575, 16.001], [0.162, 8.25, 15.767], [3.068, 1.129, 9.301], [1.263, 6.041, 19.068], [4.667, 2.599, 16.284], [6.259, 9.978, 17.768], [8.481, 3.734, 14.925], [7.504, 4.359, 18.397], [2.741, 1.102, 11.966], [4.693, 7.676, 14.566], [5.181, 2.628, 20.335], [2.834, 6.357, 16.022], [9.034, 8.213, 16.454], [5.453, 7.142, 13.049], [6.796, 6.129, 13.455], [4.368, 7.074, 16.416], [6.482, 2.949, 19.108], [6.989, 7.91, 18.512], [4.3, 8.855, 16.702]]}, "structure_after_r2SCAN": {"cell_angstrom": [10.5, 10.5, 29.0], "elements": "O O O O O Si Si O O O O O O O Si O O Si O O O Si Si Si Si O O Si O O O Si O Si O O O O O O O Si O O O Si O Si O O Si Si O O Si O Si O O Si Si O O O Si O Si O O Si O Si O O O O Hf Hf O Hf Hf O O O O O O O O Hf O O Hf Hf O Hf O Hf Hf O O O Hf O Hf Hf O Hf O Hf O O O O Hf O Hf Hf O Hf O Hf O Hf O O O O O O O O O O O O O O O Hf Hf Hf O O O O O Ge O O O O Ge Th Th O O O O O O Ge Ge O Ge Ge O O", "tags": "000100001100000111100001011101001111100100100110101111101101001110011110211212212211111222212122211111211222112122121222111211122212112221212112111111111111111111111111", "positions_angstrom": [[8.595, 2.858, 5.022], [7.49, 2.323, 7.332], [4.572, 2.184, 7.617], [3.503, 8.962, 13.015], [8.938, 7.068, 8.274], [7.246, 3.088, 5.923], [4.482, 1.883, 6.027], [7.182, 4.684, 6.206], [7.663, 3.002, 11.504], [5.159, 10.315, 9.015], [0.291, 10.341, 7.687], [3.583, 8.041, 5.57], [9.866, 8.601, 5.98], [5.073, 6.066, 6.134], [10.054, 2.414, 5.624], [9.958, 4.557, 11.38], [1.943, 5.542, 11.853], [4.749, 1.422, 9.005], [3.486, 3.461, 11.936], [5.875, 2.416, 5.343], [7.478, 7.368, 6.172], [3.532, 6.531, 6.174], [8.811, 2.454, 8.254], [2.608, 9.709, 11.936], [6.568, 6.095, 6.709], [8.75, 3.723, 9.207], [3.308, 2.105, 14.206], [3.776, 2.048, 12.626], [2.935, 6.519, 7.695], [3.426, 4.921, 9.76], [10.207, 0.818, 5.286], [3.209, 9.513, 6.158], [4.617, 5.912, 11.936], [10.24, 8.753, 11.423], [2.772, -0.161, 15.335], [6.063, 3.588, 15.05], [8.983, 1.14, 9.182], [2.65, 5.409, 5.36], [6.499, 6.269, 8.33], [5.734, 2.194, 10.01], [4.184, 0.282, 5.782], [2.167, 3.931, 5.902], [0.969, 5.648, 9.417], [8.343, 9.506, 7.799], [10.048, 2.59, 7.234], [7.671, 6.809, 9.334], [5.395, 1.818, 12.556], [9.527, 10.202, 8.696], [7.808, 5.669, 10.49], [0.786, 3.398, 5.198], [3.41, 4.979, 11.389], [2.228, 1.349, 15.267], [10.069, 9.362, 9.938], [3.007, 9.144, 10.44], [0.564, 5.711, 10.998], [2.064, 4.099, 7.536], [3.542, 9.958, 9.166], [1.011, 9.457, 12.128], [1.741, 9.798, 5.562], [8.501, 4.205, 10.721], [8.673, 8.107, 7.004], [3.147, 9.31, 7.76], [10.443, 7.155, 11.33], [6.234, 8.376, 12.449], [7.342, 9.103, 11.496], [3.262, 2.797, 5.497], [2.335, 5.307, 8.607], [7.341, 8.206, 10.117], [7.045, 0.22, 11.336], [6.535, 1.781, 11.377], [8.826, 9.016, 12.172], [0.245, 10.005, 6.096], [4.603, 2.07, 23.811], [8.297, 9.36, 19.754], [8.526, 5.588, 19.882], [2.162, 2.069, 23.872], [9.41, 0.514, 19.752], [3.311, 3.818, 23.446], [9.811, 7.318, 21.857], [1.484, 9.088, 18.667], [0.722, 5.568, 22.347], [9.852, 9.073, 23.808], [5.548, 9.018, 19.922], [2.724, 0.14, 18.281], [5.683, 0.158, 15.195], [5.774, 5.397, 20.238], [0.632, 1.519, 15.165], [9.851, 2.072, 23.81], [7.41, 2.07, 23.864], [3.31, 0.318, 23.445], [7.091, 0.321, 22.046], [4.944, 6.43, 18.184], [8.557, 3.82, 23.439], [4.237, 3.803, 19.807], [2.161, 9.066, 23.87], [0.724, 2.07, 22.341], [9.814, 0.326, 21.854], [1.72, 1.927, 18.475], [4.236, 0.229, 19.704], [10.82, 9.008, 20.266], [6.456, 5.812, 16.415], [0.773, 5.491, 17.533], [3.31, 7.317, 23.447], [3.228, 2.008, 19.94], [4.38, 9.288, 14.79], [5.972, 5.57, 22.337], [7.086, 3.821, 22.048], [8.558, 7.319, 23.439], [10.222, 7.925, 18.03], [7.628, 4.848, 15.033], [4.563, 0.321, 21.86], [10.541, 2.952, 17.632], [7.41, 5.571, 23.863], [4.604, 9.073, 23.817], [9.206, 7.55, 19.758], [4.562, 7.324, 21.86], [4.141, 7.383, 19.813], [8.56, 0.321, 23.437], [1.839, 0.319, 22.056], [0.726, 9.068, 22.341], [2.425, 7.238, 18.505], [9.639, 3.88, 19.61], [8.418, 2.303, 20.21], [5.973, 2.07, 22.338], [11.037, 5.464, 20.135], [10.962, 2.204, 20.147], [10.769, 0.295, 18.325], [1.837, 3.821, 22.06], [2.163, 5.568, 23.878], [4.606, 5.57, 23.814], [3.012, 9.061, 20.108], [7.411, 9.071, 23.865], [2.579, 3.934, 18.567], [5.288, 0.619, 18.003], [9.808, 3.826, 21.855], [4.559, 3.824, 21.857], [9.852, 5.569, 23.819], [5.574, 3.452, 18.194], [1.839, 7.314, 22.058], [1.44, 5.87, 15.785], [5.972, 9.071, 22.342], [6.861, 5.517, 18.542], [7.857, 0.978, 18.202], [7.088, 7.321, 22.048], [8.372, 8.883, 16.164], [0.855, 4.198, 14.995], [3.194, 5.589, 20.242], [10.377, 3.011, 15.835], [2.717, 2.167, 16.598], [9.07, 6.059, 15.885], [0.663, 7.698, 15.509], [3.176, 1.06, 9.379], [1.865, 5.555, 18.939], [5.093, 2.119, 16.146], [6.845, 9.402, 17.718], [8.769, 3.22, 15.28], [7.994, 3.784, 18.264], [2.921, 0.815, 12.036], [5.035, 7.231, 14.496], [5.778, 2.039, 20.222], [3.39, 5.783, 15.972], [9.593, 7.679, 16.315], [5.771, 6.742, 12.969], [7.14, 5.743, 13.325], [4.861, 6.631, 16.354], [7.041, 2.37, 18.97], [7.606, 7.355, 18.432], [4.785, 8.418, 16.617]]}, "run_times": ["melt and quench of 2 cells with the learned potential PET-MAD, 64 runs (168 atoms): 2,076 to 5,942 s each on 4 vCPUs (AMD EPYC, Intel Xeon).", "r²SCAN relaxation, 127 runs (168 atoms): 163 to 1,431 s each on 16 vCPUs (AMD EPYC, Intel Xeon).", "HSE06 single point, 4 runs (168 atoms): 518 to 877 s each on 16 vCPUs (AMD EPYC, Intel Xeon)."]}